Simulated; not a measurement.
{"formula": "Tl3PaF7", "space_group": "Cm", "property": "band gap", "method": {"name": "HSE06, without phonons or spin–orbit coupling", "program": "dft", "known_error": "We have no test on such magnets, and in our tests on four magnetic dioxides of actinides HSE06 missed the measured gap by 0.3 eV on average."}, "notes": ["The least direct gap is taken within one spin.", "Spin–orbit coupling, which is left out, may narrow this gap.", "In our tests on 202 insulators with thallium, it took 0.15 eV off the gap in the median, and up to 1.0.", "HSE06's band edges were sought on its k-mesh, at points where the ground state's bands lie at or near their edges, and where its own levels pointed to a narrower gap. So a place that symmetry doesn't fix is usually taken from those bands, and is only rough.", "HSE06 with spin–orbit coupling isn't set up here for magnets.", "Coordinates of k are in the reciprocal axes of the conventional cell.", "The remaining notes are on the crystal's structure and ground state.", "Few compounds of Pa have been made, so a missing competing phase is likelier than usual.", "A partly filled 5f shell has several states in r²SCAN, and a calculation can end in one that is up to 0.1 eV per atom above the lowest, with another gap and another ranking of the magnetic orders.", "r²SCAN puts the filled 5f levels of protactinium too high and the empty ones too low, so the real gap may be much wider than r²SCAN's, as it was by 1.5 to 2 eV in our tests of three dioxides.", "The ground state's two gaps alone don't show whether spin–orbit coupling has inverted the bands.", "r²SCAN can choose the wrong magnetic order, or give one to a crystal that really has none."], "caution": "The crystal's structure or ground state is in some doubt; see the notes after the results.", "structure": {"cell": {"a": 8.48, "b": 8.496, "c": 7.074, "beta": 117.68}, "sites": [["Tl", "2a", 0, 0, 0], ["Tl", "4b", 0.0148, 0.245, 0.479], ["Pa", "2a", 0.4656, 0, 0.9449], ["F", "2a", 0.1516, 0, 0.7649], ["F", "2a", 0.3749, 0, 0.1957], ["F", "2a", 0.6059, 0, 0.7419], ["F", "4b", 0.1543, 0.3252, 0.1626], ["F", "4b", 0.3736, 0.2292, 0.7525]], "relaxed_in": "r²SCAN", "starting_structure": "a calculated one from the Alexandria database"}, "values": {"band_gap_eV": 1.99, "gap_type": "indirect, but nearly direct", "valence_top_at": "zone-boundary point k = (0, 1, 0)", "conduction_bottom_at": "near k = (0.97, 0, −0.31)", "least_direct_gap_eV": 2.0, "least_direct_gap_at": "near k = (0.97, 0, −0.31)", "band_gap_with_spin_orbit_eV": null, "sizes_of_the_largest_moments_within_atomic_spheres_μB": {"Pa": 0.78}}, "ground_state": {"method": "r²SCAN", "program": "dft", "energy_above_hull_meV_per_atom": 46, "band_gap_eV": 0.64, "band_gap_with_spin_orbit_eV": 0.37, "magnetic_order": "ferromagnetic", "kind_of_order_is_decided_in_this_method": false}, "notes_on_the_results": {"notes": ["Both edges belong to the majority spin.", "The remaining notes are on the crystal's structure and ground state.", "The ground state's moments on protactinium are the spins alone, without the orbital moments that spin–orbit coupling brings. The real moments on protactinium, and their order, may be quite different, or they may vanish.", "The magnetic order is undecided, since the lowest states are too close to rank with confidence."]}, "run_times": {"this_property": ["HSE06 single point with band energies, 2 runs (11 atoms, 36 k-points, bands at 6 k-points, spin-polarised): 3.7 to 4.7 min each on 16 vCPUs (Intel Xeon).", "PBEsol+U single point, 2 runs (11 atoms, 12 k-points, spin-polarised): 9 to 20 s each on 4 vCPUs (Intel Xeon).", "PBEsol+U search for the lowest filling of the orbitals (11 atoms, 12 k-points, spin-polarised, light settings): 39 s on 4 vCPUs (Intel Xeon).", "Together these used 2.3 vCPU-hours."]}}